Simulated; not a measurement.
{"formula": "Co2CrGa", "space_group": "Fm-3m", "property": "Raman spectrum", "method": {"name": "harmonic modes at Γ, from force constants by displacements in r²SCAN", "program": "The DFT code, with our own scripts for the modes and their symmetries", "known_error": "In our tests on 8 metals, half of 23 measured Raman lines were met within 2.1%, but three were 13 to 15% off."}, "notes": ["The lines' areas aren't calculated.", "Scattering by magnons is left out.", "The k-points can move a metal's low modes far: in our tests a denser mesh raised one by half in one metal, and made a large imaginary one real in another.", "The remaining notes are on the crystal's structure and ground state.", "r²SCAN puts the magnetic metals Cr, Fe and Co too low in energy beside many of their compounds, so one that has been made can seem unstable, most of all where that element is among its competing phases.", "r²SCAN can give a metal moments that are too large, or that the real one lacks, and can choose the wrong order."], "caution": "Some of these results are doubtful; see the notes after them.", "values": {"lines_allowed_by_symmetry": 1, "strongest_line_cm-1": 241, "strongest_line_percent_of_area": null, "strongest_line_efficiency_1e-9_per_cm_per_sr": null, "total_efficiency_1e-9_per_cm_per_sr": null, "lines": [{"frequency_cm-1": 241, "symmetry": "T2g", "kinetic_energy_and_motion": "Co 100%"}], "optical_modes_by_where_symmetry_allows_them": {"Raman": "T2g", "infrared": "2T1u"}}, "structure": {"cell": {"a": 5.674}, "sites": [["Co", "8c", 0.25, 0.25, 0.25], ["Cr", "4a", 0, 0, 0], ["Ga", "4b", 0.5, 0.5, 0.5]], "relaxed_in": "r²SCAN", "starting_structure": "a measured one from the Crystallography Open Database"}, "ground_state": {"method": "r²SCAN", "program": "dft", "energy_above_hull_meV_per_atom": 35, "magnetic_order": "ferromagnetic"}, "notes_on_the_results": {"notes": ["In r²SCAN the crystal has no gap, so any laser would be in resonance.", "A separate calculation of its harmonic spectrum, by frozen waves, found no imaginary mode at its own wavevectors.", "The remaining notes are on the crystal's structure and ground state.", "Its volume ends 7% smaller than in the measured structure from which it began, which is beyond the usual error."]}, "run_times": {"this_property": ["r²SCAN finite-difference Γ-point phonons with their ground state (4 atoms, 16×16×16 k-mesh, spin-polarised): 79 s on 16 vCPUs (Intel Xeon)."]}}